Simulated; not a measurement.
{"material": "LaPd2Ga3", "space_group": "P6/mmm (191)", "method": "Plane-wave PAW DFT in our DFT code, on a perfect, fully ordered crystal, which may really be disordered, or stable only at another pressure or temperature. The main method, r²SCAN, relaxed it at 0 K within its space group, and searched its primitive cell for a lower electronic or magnetic state. Its Fermi surface is in r²SCAN, PBEsol, LAK (the meta-GGA of Lebeda, Aschebrock and Kümmel), HSE06 and r²SCAN with spin–orbit coupling, all from that structure and any moments, with no further search. Spin–orbit coupling is left out unless it's named. The interpolated bands were cut into sheets at a row of energies, for a thermal mean at 295 K, and Chambers's formula was summed over the electrons' semiclassical orbits on them, without magnetic breakdown. Except in any section on phonons, the scattering isn't calculated. Every state is assumed to have either the same mean free path λ or the same relaxation time, whose size then cancels from the weak-field Hall coefficient. In r²SCAN, PBEsol, LAK, HSE06 and r²SCAN with spin–orbit coupling the sheets are the program's coarser ones, since the run with the usual ones failed. The Hall tensors for assumed scattering in r²SCAN, PBEsol, LAK, HSE06 and r²SCAN with spin–orbit coupling, at 295 K, and any bands' parts of them, come instead from further runs, in which our own code summed the weak-field limit of Chambers's formula over the sheets' triangles, with no orbits. Those sheets were cut at the usual accuracy, though in r²SCAN, PBEsol, LAK, HSE06 and r²SCAN with spin–orbit coupling without the program's optional refinement.", "definitions": "The Hall tensor R is that of E = (R B) × J, and is negative for electrons. Its mean is a third of its trace. The Hall density is 1/|eR|, from that mean, and counts the carriers only for a single round pocket. ρλ is the resistivity times an equal path, and its mean is that of the mean conductivity. The Hall mobility is the size of the mean R over the mean resistivity, so in an anisotropic metal it mixes directions. It's left out where the anisotropy is extreme, or puts it above the mobility for every choice of axes. The ballistic conductance is per area of the named plane. x lies along a, y in the plane of a and b, and z at right angles to both.", "tests": "Our tests, as shares of a Hall tensor's largest component (or of 0.5e-10 m³/C, if that is more), for assumed scattering: in the main method, finer meshes and sheets moved about 4,000 metals' tensors at 0 K by a median 0.3%, about one in 100 by over 10%, and the worst by 56%. Our own sum over the triangles stands in for the orbits where the usual sheets failed, where ρλ differs over tenfold between directions, or where the tensors at 0 and 295 K lie very far apart. In PBEsol, VASP with BoltzTraP2 repeated 131 cells of up to 8 atoms within a median 2.5% for equal paths and 5% for equal times, though a tenth were over about 20% off, and the worst 73%. The finer settings moved the mean transverse magnetoresistance at 100 T nm by a median 0.3% of itself and up to 20%, where it's over 0.001%. HSE06's k-mesh is twice as coarse as the others', and neither it nor the phonons' meshes were tested.", "lab_check": "Our Hall coefficients missed their lab check, which was fixed beforehand for equal paths. In 15 nonmagnetic compounds at room temperature, two of them silicides and none an aluminide, the main method's differed from the measured ones by a median 59%, with one sign wrong, and 5 of 14 elements' signs were wrong too. For equal times the compounds' differed by 57%, with no sign wrong. With the phonons' own scattering they differed by 39%, with no sign wrong, in the 14 that gave a value. Most of the measurements are of films or were read off figures, and three doubtful ones were left out. Other studies of three of our worst misses, which we looked for only afterwards, differ from those used by up to tenfold and lie nearer to ours, so these figures may overstate our errors up to twofold.", "doubts": ["Some of these results are doubtful; see the notes after them."], "with_the_phonons'_scattering": "Its phonons weren't calculated, so its stability is unchecked too.", "Hall_coefficient_at_295_K_for_assumed_scattering_1e-10_m3_C": {"r²SCAN": {"equal_mean_free_paths": {"field along a": 1.16, "field along c": 1.24, "mean": 1.19}, "equal_relaxation_times": {"field along a": 1.06, "field along c": 0.645, "mean": 0.92}}, "PBEsol": {"equal_mean_free_paths": {"field along a": 1.34, "field along c": 0.591, "mean": 1.09}, "equal_relaxation_times": {"field along a": 0.94, "field along c": 0.289, "mean": 0.723}}, "LAK": {"equal_mean_free_paths": {"field along a": 0.982, "field along c": 1.62, "mean": 1.19}, "equal_relaxation_times": {"field along a": 1.21, "field along c": 1.05, "mean": 1.16}}, "HSE06": {"equal_mean_free_paths": {"field along a": 1.51, "field along c": 1.08, "mean": 1.37}, "equal_relaxation_times": {"field along a": 1.29, "field along c": 0.527, "mean": 1.04}}, "r²SCAN with spin–orbit coupling": {"equal_mean_free_paths": {"field along a": 1.29, "field along c": 1.18, "mean": 1.25}, "equal_relaxation_times": {"field along a": 1.24, "field along c": 0.73, "mean": 1.07}}}, "its_mean_for_equal_paths": {"sign": "All 5 methods with a value have it positive, though they share that assumption.", "range_across_methods_1e-10_m3_C": 0.28, "as_percent_of_their_mean_size": 23.0}, "from_that_mean": {"r²SCAN": {"sign": "as of holes", "Hall_density_1e22_per_cm3": 5.27, "Hall_density_per_atom": 0.965, "Hall_mobility_for_each_nm_of_path_cm2_V_s": 0.965}, "PBEsol": {"sign": "as of holes", "Hall_density_1e22_per_cm3": 5.71, "Hall_density_per_atom": 1.05, "Hall_mobility_for_each_nm_of_path_cm2_V_s": 0.897}, "LAK": {"sign": "as of holes", "Hall_density_1e22_per_cm3": 5.23, "Hall_density_per_atom": 0.958, "Hall_mobility_for_each_nm_of_path_cm2_V_s": 0.953}, "HSE06": {"sign": "as of holes", "Hall_density_1e22_per_cm3": 4.56, "Hall_density_per_atom": 0.836, "Hall_mobility_for_each_nm_of_path_cm2_V_s": 1.09}, "r²SCAN with spin–orbit coupling": {"sign": "as of holes", "Hall_density_1e22_per_cm3": 4.99, "Hall_density_per_atom": 0.915, "Hall_mobility_for_each_nm_of_path_cm2_V_s": 1.01}}, "by_band_in_r²SCAN_for_equal_paths": {"about": "The bands near the Fermi level, upwards in energy, but for those with next to no part. Two that a screw axis sticks together on a face of the zone count as one.", "bands": [{"percent_of_the_conductivity": 0.7, "part_of_the_mean_Hall_coefficient_1e-10_m3_C": 0.319}, {"percent_of_the_conductivity": 6.7, "part_of_the_mean_Hall_coefficient_1e-10_m3_C": 0.905}, {"percent_of_the_conductivity": 51.9, "part_of_the_mean_Hall_coefficient_1e-10_m3_C": 2.45}, {"percent_of_the_conductivity": 40.3, "part_of_the_mean_Hall_coefficient_1e-10_m3_C": -2.36}, {"percent_of_the_conductivity": 0.4, "part_of_the_mean_Hall_coefficient_1e-10_m3_C": -0.129}]}, "magnetoresistance": {"about": "The rise of the resistivity in a field, in % and to no finer than 0.001, for equal paths. It depends only on the field times the path. A mean is over fields and currents along x, y and z. These values have no lab check.", "transverse_mean": {"r²SCAN": {"100 T nm": 3.5, "1000 T nm": 62.0}, "PBEsol": {"100 T nm": 3.4, "1000 T nm": 61.0}, "LAK": {"100 T nm": 3.4, "1000 T nm": 60.0}, "HSE06": {"100 T nm": 3.2, "1000 T nm": 58.0}, "r²SCAN with spin–orbit coupling": {"100 T nm": 3.3, "1000 T nm": 61.0}}, "longitudinal_mean": {"r²SCAN": {"100 T nm": 1.4, "1000 T nm": 19.0}, "PBEsol": {"100 T nm": 1.4, "1000 T nm": 18.0}, "LAK": {"100 T nm": 1.4, "1000 T nm": 18.0}, "HSE06": {"100 T nm": 1.2, "1000 T nm": 16.0}, "r²SCAN with spin–orbit coupling": {"100 T nm": 1.3, "1000 T nm": 18.0}}, "in_r²SCAN_at_100_T_nm": {"field along x": {"current along x": 1.3, "current along y": 2.8, "current along z": 3.2}, "field along y": {"current along x": 2.8, "current along y": 1.4, "current along z": 3.3}, "field along z": {"current along x": 4.4, "current along y": 4.4, "current along z": 1.5}}}, "Fermi_surface": {"r²SCAN": {"rho_lambda_1e-16_ohm_m2": {"along a": 10.8, "along c": 16.8, "mean": 12.3}, "mean_speed_1e5_m_s": 8.19, "ballistic_conductance_1e15_S_m2": {"(0001)": 0.43, "(10-10)": 0.633, "(11-20)": 0.652, "(10-11)": 0.598}}, "PBEsol": {"rho_lambda_1e-16_ohm_m2": {"along a": 10.8, "along c": 16.2, "mean": 12.2}, "mean_speed_1e5_m_s": 7.66, "ballistic_conductance_1e15_S_m2": {"(0001)": 0.446, "(10-10)": 0.637, "(11-20)": 0.653, "(10-11)": 0.605}}, "LAK": {"rho_lambda_1e-16_ohm_m2": {"along a": 10.9, "along c": 17.6, "mean": 12.5}, "mean_speed_1e5_m_s": 8.23, "ballistic_conductance_1e15_S_m2": {"(0001)": 0.408, "(10-10)": 0.623, "(11-20)": 0.643, "(10-11)": 0.584}}, "HSE06": {"rho_lambda_1e-16_ohm_m2": {"along a": 11.1, "along c": 16.8, "mean": 12.5}, "mean_speed_1e5_m_s": 9.16, "ballistic_conductance_1e15_S_m2": {"(0001)": 0.43, "(10-10)": 0.62, "(11-20)": 0.637, "(10-11)": 0.588}}, "r²SCAN with spin–orbit coupling": {"rho_lambda_1e-16_ohm_m2": {"along a": 10.9, "along c": 17.0, "mean": 12.4}, "mean_speed_1e5_m_s": 8.12, "ballistic_conductance_1e15_S_m2": {"(0001)": 0.426, "(10-10)": 0.626, "(11-20)": 0.645, "(10-11)": 0.592}}}, "at_0_K": {"Hall_coefficient_1e-10_m3_C": {"r²SCAN": {"equal_mean_free_paths": {"field along a": 0.984, "field along c": 1.4, "mean": 1.12}, "equal_relaxation_times": {"field along a": 1.02, "field along c": 0.714, "mean": 0.921}}}, "largest_change_of_a_component_with_finer_meshes_and_sheets_in_r²SCAN": {"equal_mean_free_paths": {"1e-10_m3_C": 0.003, "percent_of_the_largest_component": 0.2}, "equal_relaxation_times": {"1e-10_m3_C": 0.01, "percent_of_the_largest_component": 1.0}}}, "copper_calculated_likewise": {"Hall_coefficient_at_295_K_1e-10_m3_C": {"with_the_phonons'_scattering": {"r²SCAN": -0.399, "PBEsol": -0.389, "RPBE": -0.477}, "equal_mean_free_paths": {"r²SCAN": -0.357, "PBEsol": -0.358, "LAK": -0.35, "HSE06": -0.375}, "equal_relaxation_times": {"r²SCAN": -0.452, "PBEsol": -0.453, "LAK": -0.444, "HSE06": -0.472}}, "transverse_magnetoresistance_at_100_T_nm_percent": {"r²SCAN": 0.027, "PBEsol": 0.027, "LAK": 0.027, "HSE06": 0.028}}, "structure_in_r²SCAN": {"conventional_cell": {"lengths_A": [5.4345, 5.4345, 4.3011], "angles_deg": [90.0, 90.0, 120.0]}, "primitive_vectors_A": [[5.4345, 0.0, 0.0], [-2.7172, 4.7064, 0.0], [0.0, 0.0, 4.3011]], "fractional_sites": [["La", 0.0, 0.0, 0.0], ["Pd", 0.3333, 0.6667, 0.0], ["Pd", 0.6667, 0.3333, 0.0], ["Ga", 0.5, 0.0, 0.5], ["Ga", 0.0, 0.5, 0.5], ["Ga", 0.5, 0.5, 0.5]]}, "notes_on_the_results": {"doubts": ["In HSE06 the program warned of a possible lower state, with a gap or unpaired spins, though true metals can get that warning too. None was searched for.", "In r²SCAN its bands' parts of the mean Hall coefficient for equal paths nearly cancel, so unequal scattering could change even its sign."]}, "run_times": ["r²SCAN relaxation of the crystal, with a search for lower electronic states, in our DFT code (6 atoms): 41 s on 32 vCPUs (AMD EPYC).", "r²SCAN Fermi sheets at 295 K, with their orbits in a magnetic field, in our DFT code, in which at least one calculation stopped for want of memory: 49 s on 16 vCPUs (Intel Xeon).", "r²SCAN Fermi sheets at 295 K, with their orbits in a magnetic field, in our DFT code (6 atoms): 108 s on 16 vCPUs (AMD EPYC 9755).", "r²SCAN Fermi sheets at 0 K, with their orbits in a magnetic field, in our DFT code, 2 runs (6 atoms): 41 to 69 s each on 16 vCPUs (AMD EPYC 9755).", "PBEsol Fermi sheets at 295 K, with their orbits in a magnetic field, in our DFT code, in which at least one calculation stopped for want of memory: 45 s on 16 vCPUs (Intel Xeon).", "PBEsol Fermi sheets at 295 K, with their orbits in a magnetic field, in our DFT code (6 atoms): 78 s on 16 vCPUs (Intel Xeon).", "LAK Fermi sheets at 295 K, with their orbits in a magnetic field, in our DFT code, in which at least one calculation stopped for want of memory: 38 s on 16 vCPUs (Intel Xeon).", "LAK Fermi sheets at 295 K, with their orbits in a magnetic field, in our DFT code (6 atoms): 91 s on 16 vCPUs (Intel Xeon).", "HSE06 Fermi sheets at 295 K, with their orbits in a magnetic field, in our DFT code, in which at least one calculation stopped for want of memory: 39 s on 16 vCPUs (AMD EPYC).", "HSE06 Fermi sheets at 295 K, with their orbits in a magnetic field, in our DFT code (6 atoms): 120 s on 16 vCPUs (Intel Xeon).", "r²SCAN with spin–orbit coupling Fermi sheets at 295 K, with their orbits in a magnetic field, in our DFT code, in which at least one calculation stopped for want of memory: 245 s on 16 vCPUs (AMD EPYC 9755).", "r²SCAN with spin–orbit coupling Fermi sheets at 295 K, with their orbits in a magnetic field, in our DFT code (6 atoms): 66 s on 16 vCPUs (AMD EPYC).", "r²SCAN Fermi sheets at 295 K, for the sum over their triangles, in our DFT code (6 atoms): 34 s on 16 vCPUs (Intel Xeon).", "PBEsol Fermi sheets at 295 K, for the sum over their triangles, in our DFT code (6 atoms): 19 s on 16 vCPUs (AMD EPYC).", "LAK Fermi sheets at 295 K, for the sum over their triangles, in our DFT code (6 atoms): 35 s on 16 vCPUs (AMD EPYC).", "HSE06 Fermi sheets at 295 K, for the sum over their triangles, in our DFT code (6 atoms): 108 s on 16 vCPUs (Intel Xeon).", "r²SCAN with spin–orbit coupling Fermi sheets at 295 K, for the sum over their triangles, in our DFT code (6 atoms): 101 s on 16 vCPUs (AMD EPYC)."]}